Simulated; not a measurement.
{"formula": "NbO2", "space_group": "P2_1/c", "property": "relaxed structure and formation energy", "method": {"name": "r²SCAN", "program": "dft", "known_error": "On oxides and halides in our tests, it missed measured formation enthalpies by 0.07 eV per atom and volumes by 1% on average. Its competing phases and elements may have used any of our builds. Put on one zero, their energies agreed within 0.13 meV per atom in nine of ten, but about one magnetic run in fifty ended in another state."}, "notes": ["A learned potential took the relaxation's first steps, and DFT finished it. No distortion of lower symmetry was looked for, except any that an order of spins or orbitals brings, so the crystal may be unstable against one.", "The hull is built from a list of measured and predicted phases of these elements, in the same method. Most of those were relaxed by a learned potential and then loosely by DFT, which in a few left the potential's cell as it was.", "In our tests the cohesive energies of 22 transition metals missed by 0.4 eV per atom on average, and a compound carries its elements' errors in proportion.", "A label such as O1 counts that element's sites, in the structure's order.", "The formation energy is relative to bcc Nb and O₂ molecules."], "caution": "Some of these results are doubtful; see the notes after them.", "structure": {"cell": {"a": 5.093, "b": 4.862, "c": 5.685, "beta": 92.81}, "sites": [["Nb", "4e", 0.2299, 0.02, 0.1279], ["O", "4e", 0.1051, 0.7404, 0.8667], ["O", "4e", 0.4082, 0.2091, 0.8743]], "relaxed_in": "r²SCAN", "before_relaxation": {"source": "a calculated one from the Open Quantum Materials Database", "space_group": "Pbcn", "cell": {"a": 4.889, "b": 5.742, "c": 5.099}, "sites": [["Nb", "4c", 0, 0.1383, 0.25], ["O", "8d", 0.2292, 0.1461, 0.5908]]}}, "values": {"formation_energy_eV_per_atom": -2.749, "energy_above_hull_meV_per_atom": 43, "cohesive_energy_eV_per_atom": 6.79, "band_gap_eV": 0.0, "states_at_fermi_level_per_eV_per_atom": null, "unenhanced_sommerfeld_coefficient_mJ_per_K2_per_mol_of_atoms": null, "density_g_per_cm3": 5.9, "volume_Å3_per_atom": 11.72, "magnetic_order": "none", "dimensions_of_bonding": 3, "is_polar": false, "nearest_neighbours_Å": {"Nb–O": 1.97}, "neighbours": {"Nb": "6 O at 1.97 to 2.15 Å and 1 Nb at 2.70 Å [NbO₆ octahedron, angles 79 to 99°]", "O1": "3 Nb (1 at 1.98, 1 at 2.07 and 1 at 2.09 Å)", "O2": "3 Nb (1 at 1.97, 1 at 2.10 and 1 at 2.15 Å)"}, "lowest_mixture_of_other_formulas": [{"formula": "Nb12O29", "space_group": "C2/m", "share_of_atoms": 0.621, "formation_energy_eV_per_atom": -2.881, "structure_is_from": "the Materials Project"}, {"formula": "Nb2O3", "space_group": "R-3", "share_of_atoms": 0.379, "formation_energy_eV_per_atom": -2.586, "structure_is_by_analogy": true}], "energy_above_that_mixture_meV_per_atom": 21}, "measured": ["Measured on NbO2 (I41/a): band gap 0.88 eV.", "Measured on NbO2 (tetragonal, I41/a): cohesive energy 6.9272 eV per atom (0 K).", "Measured on NbO2 (tetragonal, I41/a): density 5.9 g/cm³ (theoretical density).", "Measured on NbO2 (I41/a): density 5.9 g/cm³ (single crystal, 293 K).", "Measured on NbO2 (I41/a): formation enthalpy -796.2 kJ/mol (298 K).", "Measured on NbO2 (I41/a): formation enthalpy -796.2 kJ/mol, or -2.751 eV/atom (298 K).", "Measured on NbO2 (I41/a): volume 11.72 Å³/atom (diffraction).", "Measured on NbO2 (I41/a): volume 11.69 Å³/atom (diffraction)."], "notes_on_the_results": {"notes": ["The crystal's relaxation began in space group Pbcn with 12 atoms in the primitive cell, and didn't keep that symmetry.", "The crystal lies 43 meV per atom above another structure of this formula, one from the Materials Project in space group I4_1/a. That structure has a formation energy of −2.793 eV per atom and 11.7 Å³ per atom, and is listed with 24 atoms in its primitive cell. On its own mesh of k-points, that structure's gap is 0.5 eV in r²SCAN (a full calculation, which looks between those k-points, may find it up to 1 eV narrower, or closed). The Materials Project or the COD lists a sample in that space group.", "No lower state came from starting with parallel or opposed spins.", "It has no gap, as the valence and conduction bands overlap, by at least 0.16 eV.", "Its bands, in r²SCAN, touch or overlap only slightly, and that functional can close a real gap.", "No value is given for the states at the Fermi level or the Sommerfeld coefficient, since the states vary too steeply with energy there for an average to describe them."]}, "run_times": {"relaxation_and_ground_state": ["The learned potential PET-MAD, first guess at the structure, which DFT may not use (12 atoms): 12 s on 4 vCPUs (Intel Xeon).", "r²SCAN single point, 20 runs: from 4 s (12 atoms, 128 k-points, light settings) to 50 s (12 atoms, 588 k-points) on 4 vCPUs, summing to 7.3 min.", "r²SCAN single point, 9 runs (spin-polarised): from 5 s (24 atoms, 64 k-points, light settings) to 19 s (12 atoms, 640 k-points) on 16 vCPUs (AMD EPYC), summing to 98 s.", "r²SCAN relaxation, 5 runs: from 13 s (12 atoms, 256 k-points, 9 steps) to 49 s (24 atoms, 144 k-points, spin-polarised, 16 steps) on 16 vCPUs (AMD EPYC), summing to 2.5 min.", "r²SCAN relaxation (12 atoms, 280 k-points, 6 steps): 75 s on 4 vCPUs (Intel Xeon).", "r²SCAN single point (24 atoms, 64 k-points, spin-polarised, light settings): 3.6 min on 4 vCPUs (AMD EPYC).", "r²SCAN single point (24 atoms, 4×4×4 k-mesh, spin-polarised, light settings): 14 s on 16 vCPUs (AMD EPYC).", "r²SCAN single point with band energies, 2 runs (12 atoms, 320 k-points): 28 s (bands at 10 k-points) and 45 s (bands at 431 k-points) on 4 vCPUs (Intel Xeon).", "r²SCAN single point with band energies (12 atoms, 320 k-points, bands at 1,480 k-points): 37 s on 16 vCPUs (Intel Xeon).", "Together these used 2.2 vCPU-hours."]}}